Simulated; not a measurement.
{"formula": "Ga27As26N", "space_group": "P1", "property": "point defect", "of": {"defect": "As on Ga's site", "site": ["Ga", "1a", 0.2599, 0.5225, 0.9256]}, "method": {"name": "r²SCAN supercell at one k-point, searched from several starting structures in PBEsol, corrected for its size, and set against HSE06's band edges", "program": "VASP 6.6.1, with our DFT code for the band edges and the permittivity, and pydefect 0.10.1 for the correction", "known_error": "This sort of defect wasn't checked systematically, but donors' levels deeper than 0.1 eV were 0.4 eV from measured ones on average, and anion vacancies' 0.6 eV; formation energies were 0.5 eV off for Schottky and Frenkel pairs, nearly all in halides, and a like calculation of neutral oxygen vacancies was 0.8 eV off."}, "notes": ["But for a few atoms, the crystal's cell is nearly 27 copies of a smaller one. The smaller cell's bands and phonon branches are folded into this one's zone, so a gap may be direct, or a state or mode lie at Γ, only by that folding.", "N₂ is taken as no richer than at 1000 K and 1 bar, and all else is at 0 K.", "Only the nearest neighbours are listed, so longer bonds may be left out."], "caution": "Some of these results are doubtful; see the notes after them.", "structure": {"cell": {"a": 6.882, "b": 13.181, "c": 14.335, "alpha": 67.9, "beta": 85.42, "gamma": 85.01}, "sites": [["Ga", "1a", 0, 0, 0], ["Ga", "1a", 0.0177, 0.1609, 0.4059], ["Ga", "1a", 0.0405, 0.0774, 0.6989], ["Ga", "1a", 0.1148, 0.2237, 0.1156], ["Ga", "1a", 0.1475, 0.2975, 0.8168], ["Ga", "1a", 0.1812, 0.3713, 0.5194], ["Ga", "1a", 0.2198, 0.4449, 0.2231], ["Ga", "1a", 0.2599, 0.5225, 0.9256], ["Ga", "1a", 0.2938, 0.5942, 0.6295], ["Ga", "1a", 0.3386, 0.6636, 0.334], ["Ga", "1a", 0.3704, 0.7435, 0.0373], ["Ga", "1a", 0.4067, 0.8224, 0.7366], ["Ga", "1a", 0.4372, 0.8952, 0.4421], ["Ga", "1a", 0.482, 0.9686, 0.1477], ["Ga", "1a", 0.5194, 0.041, 0.8449], ["Ga", "1a", 0.573, 0.1292, 0.5289], ["Ga", "1a", 0.605, 0.1901, 0.2831], ["Ga", "1a", 0.6293, 0.2587, 0.9705], ["Ga", "1a", 0.6667, 0.3339, 0.6692], ["Ga", "1a", 0.7044, 0.3786, 0.3759], ["Ga", "1a", 0.7416, 0.4822, 0.0754], ["Ga", "1a", 0.7755, 0.5571, 0.7779], ["Ga", "1a", 0.8087, 0.6281, 0.4793], ["Ga", "1a", 0.8485, 0.6998, 0.1887], ["Ga", "1a", 0.8888, 0.7797, 0.8882], ["Ga", "1a", 0.9213, 0.8525, 0.5898], ["Ga", "1a", 0.9612, 0.9253, 0.2972], ["As", "1a", 0.0252, 0.804, 0.0298], ["As", "1a", 0.0615, 0.8817, 0.7291], ["As", "1a", 0.0897, 0.9627, 0.4333], ["As", "1a", 0.1371, 0.0294, 0.1391], ["As", "1a", 0.1745, 0.1032, 0.8408], ["As", "1a", 0.2103, 0.1797, 0.5378], ["As", "1a", 0.2466, 0.2488, 0.259], ["As", "1a", 0.2868, 0.3262, 0.9562], ["As", "1a", 0.3226, 0.3991, 0.6586], ["As", "1a", 0.368, 0.4664, 0.363], ["As", "1a", 0.3983, 0.5482, 0.066], ["As", "1a", 0.4342, 0.6257, 0.7666], ["As", "1a", 0.4671, 0.6983, 0.4716], ["As", "1a", 0.5096, 0.7718, 0.1768], ["As", "1a", 0.5456, 0.8452, 0.8783], ["As", "1a", 0.5833, 0.927, 0.577], ["As", "1a", 0.6216, 0.9983, 0.2883], ["As", "1a", 0.6572, 0.0671, 0.9875], ["As", "1a", 0.6947, 0.1435, 0.6832], ["As", "1a", 0.7669, 0.2855, 0.1136], ["As", "1a", 0.8032, 0.3612, 0.8104], ["As", "1a", 0.836, 0.4308, 0.5079], ["As", "1a", 0.8742, 0.5021, 0.2193], ["As", "1a", 0.9155, 0.5848, 0.917], ["As", "1a", 0.9494, 0.6567, 0.6188], ["As", "1a", 0.9932, 0.7295, 0.3248], ["N", "1a", 0.7264, 0.2146, 0.3984]], "relaxed_in": "r²SCAN", "starting_structure": "a calculated one from the Open Quantum Materials Database"}, "values": {"host_band_gap_eV": 1.07, "stable_charges": [2, 1, 0], "further_charges_may_be_stable": true, "transition_levels": [{"charges": "+2/+1", "above_valence_band_eV": 0.44, "below_conduction_band_eV": 0.62}, {"charges": "+1/0", "above_valence_band_eV": 0.82, "below_conduction_band_eV": 0.24}], "formation_energy_with_fermi_level_at_valence_band_top_eV": {"+2": 1.66, "+1": 2.1, "0": 2.93}, "formation_energy_with_fermi_level_in_mid_gap_eV": 2.64, "growth_for_these_energies": {"favours_the_defect": "most", "chemical_potentials_from_elements_at_0_K_eV": {"As": -0.63, "Ga": -0.28}, "in_equilibrium_with": ["the phases into which the crystal would decompose, in its place", "N₂ gas at 1000 K and 1 bar", "solid GaAs from the Materials Project", "solid GaN from the Materials Project"]}, "opposite_growth": {"chemical_potentials_from_elements_at_0_K_eV": {"As": -0.91, "Ga": 0.0}, "in_equilibrium_with": ["the phases into which the crystal would decompose, in its place", "elemental Ga", "solid GaAs from the Materials Project"], "adds_to_formation_energy_eV": 0.55}, "unpaired_electrons": {"+2": 0, "+1": 1, "0": 0}, "capture_of_a_carrier": {"charge_before": 2, "captures": "electron", "zero_phonon_line_eV": 0.62, "relaxation_energy_eV": 0.16, "mean_phonon_energy_meV": 24, "huang_rhys_factor": 6.8, "classical_barrier_to_nonradiative_capture_eV": 0.34, "emission_peak_if_radiative_eV": 0.46, "emission_width_at_300_K_eV": 0.22}}, "ground_state": {"method": "r²SCAN", "program": "our DFT code", "energy_above_hull_meV_per_atom": 28, "magnetic_order": "none"}, "notes_on_the_results": {"notes": ["Charges from +2 to 0 were calculated, in a supercell of 108 atoms whose images lie 13.8 Å apart. There, at one mean-value k-point, away from Γ, VASP relaxed twelve defect structures with PBEsol, and then, with r²SCAN, the best at each charge that the defect held. A relaxation stops, often at its first step in the second functional, once it is predicted to gain under 4 meV more in the first or 8 meV in the second, and that gain is counted. One that runs out of steps may have up to 50 meV left. The size correction (after Kumagai and Oba) uses a static permittivity of 14.1. Of three sites it is on the one that is lowest at a charge of +2, by 0.08 and 0.64 eV in PBEsol. Its other charges were started only there, and on another site its levels may differ. Of the 27 sites that Ga has, only three were calculated.", "Aligned by the mean electrostatic potential, HSE06's valence-band top lies 0.16 eV below r²SCAN's, and its conduction-band bottom 0.25 eV above r²SCAN's, whose gap is 0.65 eV with the supercell's settings. Unless it is said below, a deep level stays put while those edges move, so its depth changes by that edge's shift.", "At a charge of +2, it has 4 As at 2.48 Å, where Ga had 4 As at 2.44 Å. At a charge of +1, with one unpaired electron and 74% of the atoms' spin on five As, it has 4 As at 2.51 to 2.55 Å, where Ga had 4 As at 2.44 Å. At a charge of 0, it has 4 As at 2.56 to 2.63 Å, where Ga had 4 As at 2.44 Å.", "These energies put the crystal 28 meV per atom above its competing phases of other formulas, which is within the functional's error, so it is taken as level with them, which narrows the chemical potentials' range or fixes them.", "At a charge of +2 the defect can capture an electron from the conduction-band bottom, which frees 0.62 eV. The atoms then move, by 1.7 amu^½ Å in mass-weighted distance, and give 0.16 eV to phonons, so the emission peaks at 0.46 eV. By the forces that set off that motion, the phonons' mean energy is 24 meV, and so the Huang–Rhys factor is 6.8. That makes the band 0.14 eV wide at half its height in the cold, and 0.22 eV at 300 K. The two states' parabolas cross 0.34 eV up, which is the classical barrier to capture without light. Any error in HSE06's gap passes into these energies. Stiff modes rule the phonons' mean energy, so the Huang–Rhys factor is a lower bound. In our tests in GaN, this method's emission peaks were 0.15 to 0.9 eV too low.", "No run was made at a negative charge, since the search stops where PBEsol shows no level of the defect's own for more electrons, so such a state isn't ruled out.", "The remaining notes are on the crystal's structure and ground state.", "At its size, the gap in r²SCAN is typically 20 to 40% too narrow, by our tests, and can be under half the real one."]}, "run_times": {"this_property": ["Our DFT code, r²SCAN single point (54 atoms, 12 k-points): 3.2 min on 4 vCPUs (Intel Xeon Platinum 8375C).", "Our DFT code, HSE06 single point (54 atoms, 4 k-points): 11 min on 32 vCPUs (AMD EPYC).", "Our DFT code, r²SCAN single point with band energies (54 atoms, 20 k-points, bands at 4 k-points): 61 s on 16 vCPUs (AMD EPYC).", "Our DFT code, r²SCAN DFPT Γ-point phonons, permittivity and Born charges with their ground state (54 atoms, 36 k-points, further k-points of its own for the field's response): 2.4 h on 16 vCPUs (AMD EPYC).", "pydefect, finite-size charge corrections, 11 runs: 2 s each on 4 vCPUs, summing to 22 s.", "Its runs, timed or not, include those on the perfect crystal, and any on an element, but not those behind its hull of competing phases."]}}